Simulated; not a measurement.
{"formula": "LaY5In6", "space_group": "Immm", "property": "electron–phonon coupling and superconductivity", "method": {"name": "Harmonic phonons and their coupling to the electrons by linear response in r²SCAN, without spin–orbit coupling, and then the isotropic Eliashberg equations, with an assumed μ* of 0.13, the conventional value (arXiv:cond-mat/9604124), which we take at the phonons' root mean square energy", "program": "dft", "known_error": "In our tests on 39 superconductors it gave 0.3 to 5.5 times the measured transition temperature, and typically 1.3 times, on 20 its λ was typically 1.5 times the value inferred from experiment, and a few metals that hardly superconduct, or don't, got transitions of up to 12 K."}, "notes": ["The mesh of phonons stands for a supercell 16 Å wide. The electrons' smearing of 0.4 eV, with which the phonons were calculated, can hide a weak charge-density wave. For the sums over the Fermi surface, the phonons and their coupling were interpolated onto a much denser mesh.", "A transition temperature of zero means that none was found down to 0.1 K."], "caution": "Some of these results are doubtful; see the notes after them.", "structure": {"cell": {"a": 5.379, "b": 7.523, "c": 16.134}, "sites": [["La", "2a", 0, 0, 0], ["Y", "2d", 0.5, 0, 0.5], ["Y", "4i", 0, 0, 0.331], ["Y", "4j", 0.5, 0, 0.1607], ["In", "4h", 0, 0.2325, 0.5], ["In", "8l", 0, 0.2586, 0.1712]], "relaxed_in": "r²SCAN", "starting_structure": "a calculated one from the Alexandria database"}, "values": {"electron_phonon_coupling_lambda": 0.28, "lambda_by_the_element_that_moves": {"La": 0.02, "Y": 0.1, "In": 0.16}, "three_lowest_branches_share_of_lambda_percent": 23, "most_strongly_coupled_share_of_the_zone_that_gives_half_of_lambda_percent": 45, "superconducting_temperature_K": 0.0, "superconducting_temperature_at_other_mu_star_K": {"0.10": 0, "0.16": 0}, "superconducting_temperature_anisotropic_K": 0.0, "sommerfeld_coefficient_with_phonon_enhancement_mJ_per_K2_per_mol_of_formula_units": 17, "states_of_both_spins_at_fermi_level_per_eV_per_atom": 0.46, "plasma_energy_eV": 3.3, "root_mean_square_fermi_speed_1e6_m_per_s": 0.5, "coupling_weighted_logarithmic_mean_phonon_energy_meV": 8.7, "coupling_weighted_root_mean_square_phonon_energy_meV": 11, "lambda_times_mean_square_phonon_energy_meV2": 37, "phonon_energy_below_which_half_of_lambda_lies_meV": 9.1, "highest_phonon_energy_meV": 22}, "ground_state": {"method": "r²SCAN", "program": "dft", "energy_above_hull_meV_per_atom": 23, "magnetic_order": "none"}, "notes_on_the_results": {"notes": ["With an eighth of the points on the mesh for the Fermi surface, λ comes out 3% higher. The full mesh's density of states is within 3% of the converged one. The phonons' own mesh wasn't refined. The phonons were calculated directly at none of the wavevectors that would double the primitive cell, so an instability there could be missed."]}, "run_times": {"this_property": ["r²SCAN single point, 2 runs (12 atoms): 6 s (24 k-points) and 19 s (243 k-points) on 4 vCPUs (Intel Xeon).", "r²SCAN relaxation (12 atoms, 135 k-points, 2 steps): 5 s on 16 vCPUs (AMD EPYC).", "r²SCAN DFPT electron–phonon coupling with its ground state, Boltzmann resistivity and Eliashberg equations (12 atoms, 72 k-points, 9-point q-mesh, 1,944-point fine k- and q-mesh): 90 min on 60 vCPUs (Intel Xeon).", "Together these used 90 vCPU-hours."]}}